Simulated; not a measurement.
{"formula": "HgFe(SCN)4", "space_group": "I-4", "property": "refractive index and optical absorption", "method": {"name": "r²SCAN by independent particles, moved to HSE06's gap, without excitons, local fields, phonons or spin–orbit coupling", "program": "dft", "known_error": "We have no test on magnets, and in our tests on 54 other crystals with direct gaps over 1.2 eV, it missed the refractive index measured below the gap by 3% on average."}, "notes": ["HSE06 can open a false gap in a magnetic chalcogenide, pnictide or intermetallic compound of V, Cr, Fe, Co or Ni that is really a metal, or make a real gap far too wide: in one of our tests three times the measured one.", "The onsets share the error of HSE06's gap. In our tests on 44 magnetic insulators of 3d metals, HSE06 missed the measured gap, mostly an edge of absorption, by 0.7 eV on average, and was usually too wide.", "Coordinates of k are in the reciprocal axes of the conventional cell.", "The remaining notes are on the crystal's structure and ground state.", "r²SCAN can choose the wrong magnetic order, or give one to a crystal that really has none."], "caution": "Some of these results are doubtful; see the notes after them.", "values": {"refractive_index_at_long_wavelengths": 1.99, "electronic_permittivity": 3.96, "refractive_index_at_589_nm": 2.12, "refractive_index_at_589_nm_by_polarisation": {"across c": 2.22, "along c": 1.9}, "birefringence_at_long_wavelengths": 0.279, "birefringence_at_589_nm": 0.433, "abbe_number": null, "onset_of_direct_absorption_at_1_per_μm_eV": 2.51, "onset_above_band_gap_eV": 0.08, "onset_of_direct_absorption_at_10_per_μm_eV": 2.55, "direct_absorption_at_589_nm_per_μm": 0, "efficiency_of_an_ideal_solar_cell_0.5_μm_thick_by_direct_absorption_percent": 9.9}, "structure": {"cell": {"a": 11.229, "c": 4.492}, "sites": [["Hg", "2a", 0, 0, 0], ["Fe", "2c", 0, 0.5, 0.25], ["C", "8g", 0.0747, 0.2751, 0.8852], ["N", "8g", 0.045, 0.3603, 0.015], ["S", "8g", 0.119, 0.1582, 0.6993]], "relaxed_in": "r²SCAN", "starting_structure": "a calculated one from the Materials Project"}, "ground_state": {"method": "r²SCAN", "program": "dft", "energy_above_hull_meV_per_atom": 298, "magnetic_order": "ferromagnetic", "kind_of_order_is_decided_in_this_method": false}, "notes_on_the_results": {"notes": ["Every transition is moved up by 1.92 eV, which makes the least direct gap 2.51 eV, as in HSE06. The band gap in HSE06 is 2.43 eV, and without phonons nothing is absorbed between the two.", "The transition across r²SCAN's least direct gap, at a point near k = (0.65, 0.02, 0.17), is weak: its Kane energy 2|p|²/m is 0.06 eV, as a mean over polarisations (0.08 across c and 0.01 along c). The first transition at that point whose mean Kane energy is 1 eV or more lies 2.48 eV higher. But absorption is strong just above that gap, so the transition across the least direct gap doesn't describe the edge.", "The polarisations' onsets lie close together: their spread, from where one reaches 1 per μm to where all do, is 0.06 eV.", "Up to 10 eV, the mean ε₂, smoothed by 0.1 eV, has peaks of 1.2 at 2.6 eV, 2.0 at 3.1 eV, 5.1 at 5.5 eV and 6.1 at 7.8 eV.", "The mean index rises by 0.3241 from 656 to 486 nm, for an Abbe number of 3.5, which doesn't count, since the crystal absorbs at or near those wavelengths.", "Sunlight (AM1.5G) offers 7.1 mA/cm² above the band gap of 2.43 eV, of which a film 500 nm thick on a mirror, with no reflection at its front, absorbs 5.1 by direct transitions. With only the radiative loss of a perfect absorber with that gap, a film's efficiency would be 9.9%. That is as uncertain as the absorption near the edge.", "The shift exceeds the gap that it corrects, so the strength of the absorption near the edge is uncertain. Where that absorption is strong, the index is uncertain too, even at long wavelengths. In a magnet one shift for all transitions is crude, and those within an ion's own shell, which colour many such crystals, are missing. Its magnetic order, with its orbitals, has less symmetry than the given structure, and so adds to any difference between polarisations. Domains, or warmth, would average that part out. If p, d or f levels of Hg form a band edge, spin–orbit coupling mixes them, which can brighten a weak or forbidden transition, though not one that parity forbids.", "The order of its spins splits polarisations that the given structure makes alike, so the spread of the onsets is unsure, and the birefringence may owe something to that order.", "The remaining notes are on the crystal's structure and ground state.", "The magnetic order is undecided, since the lowest states are too close to rank with confidence.", "The gap depends on the order: in r²SCAN and on the same k-points, another state, with opposed spins and no net moment, has a gap that is 0.06 eV wider.", "A distortion to a lower symmetry strains the crystal by up to 0.2% and shifts atoms by up to 0.06 Å, which is averaged out in the structure that is given.", "Without a U, the gap in r²SCAN of a compound with moments on an open d shell can be several times too narrow."]}, "run_times": {"this_property": ["HSE06 single point with band energies (14 atoms, 36 k-points, bands at 11 k-points, spin-polarised): 74 s on 16 vCPUs (AMD EPYC).", "r²SCAN single point with independent-particle optics (14 atoms, 162 k-points, 110 bands, k·p interpolation between the k-points, spin-polarised): 78 s on 16 vCPUs (AMD EPYC).", "r²SCAN single point with independent-particle optics (14 atoms, 162 k-points, 1 k-point for the optics, 25 empty bands, spin-polarised): 81 s on 16 vCPUs (AMD EPYC).", "Together these used 62 vCPU-minutes."]}}